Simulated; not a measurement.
{"formula": "SrAl2As2", "space_group": "P6_3/mmc", "property": "relaxed structure and formation energy", "method": {"name": "r²SCAN", "program": "dft", "known_error": "On compounds other than oxides and halides in our tests, it missed measured formation enthalpies by 0.06 eV per atom and volumes by 1.6% on average. Its competing phases and elements may have used any of our builds. Put on one zero, their energies agreed within 0.13 meV per atom in nine of ten, but about one magnetic run in fifty ended in another state."}, "notes": ["A learned potential took the relaxation's first steps, and DFT finished it. No distortion of lower symmetry was looked for, except any that an order of spins or orbitals brings, so the crystal may be unstable against one.", "The hull is built from a list of measured and predicted phases of these elements, in the same method. Most of those were relaxed by a learned potential and then loosely by DFT, which in a few left the potential's cell as it was.", "The formation energy is relative to fcc Sr (ferromagnetic in r²SCAN, unlike the real metal; the moments lower that metal by about 8 meV per Sr atom), fcc Al and black As (not its usual form)."], "caution": "Some of these results are doubtful; see the notes after them.", "values": {"formation_energy_eV_per_atom": -0.82, "energy_above_hull_meV_per_atom": 48, "cohesive_energy_eV_per_atom": 3.76, "band_gap_eV": 0.45, "gap_is_direct": false, "least_direct_gap_eV": 1.21, "density_g_per_cm3": 3.91, "volume_Å3_per_atom": 24.78, "magnetic_order": "none", "dimensions_of_bonding": 3, "is_polar": false, "nearest_neighbours_Å": {"Al–As": 2.54, "Sr–As": 3.13}, "neighbours": {"Sr": "6 As at 3.13 Å [SrAs₆ octahedron, angles 80 to 100°]", "Al": "3 As at 2.54 Å and 1 Al at 2.58 Å [AlAs₃, with angles of 105°]", "As": "3 Al at 2.54 Å and 3 Sr at 3.13 Å"}, "shortest_distances_of_other_pairs_Å": {"Sr–Al": 3.88}, "lowest_mixture_of_other_formulas": [{"formula": "Sr3Al2As4", "space_group": "C2/c", "share_of_atoms": 0.6, "formation_energy_eV_per_atom": -1.169, "structure_is_from": "the Materials Project"}, {"formula": "AlAs", "space_group": "F-43m", "share_of_atoms": 0.267, "formation_energy_eV_per_atom": -0.626, "structure_is_from": "the Materials Project"}, {"formula": "Al", "share_of_atoms": 0.133}], "energy_above_that_mixture_meV_per_atom": 48}, "structure": {"cell": {"a": 4.036, "c": 17.564}, "sites": [["Sr", "2a", 0, 0, 0], ["Al", "4f", "1/3", "2/3", 0.1766], ["As", "4f", "1/3", "2/3", 0.6192]], "relaxed_in": "r²SCAN", "before_relaxation": {"source": "a guess, made by putting other elements into another crystal's structure, and relaxing or resizing it with learned potentials", "space_group": "P6_3/mmc", "cell": {"a": 4.05, "c": 17.453}, "sites": [["Sr", "2a", 0, 0, 0], ["Al", "4f", "1/3", "2/3", 0.1766], ["As", "4f", "1/3", "2/3", 0.62]]}}, "notes_on_the_results": {"notes": ["With a gap as narrow as this crystal's, r²SCAN can put the wrong valley lowest, as it does in Ge.", "Through its 6 As, Sr shares edges with 6 Sr and 6 Al, and corners with 6 Al. Through its 3 As, Al shares edges with 3 Sr, and corners with 3 Sr and 6 Al (Al–As–Al 105°).", "Another structure of this formula, one built by analogy with a form of SrGa₂As₂, in space group P2/m, lies 7 meV per atom below the crystal. That structure has a formation energy of −0.827 eV per atom and 24.7 Å³ per atom, and is listed with 20 atoms in its primitive cell. On its own mesh of k-points, that structure's gap is 0.9 eV in r²SCAN (a full calculation, which looks between those k-points, may find it up to 1 eV narrower, or closed).", "The relaxed crystal is itself among the listed phases, one built by analogy with a form of SrIn₂As₂.", "No moments survive from a start with parallel spins.", "The band gap is indirect, from Γ to M. The least direct gap lies at Γ.", "In r²SCAN, a gap as narrow as this crystal's is often half the real one, or less."]}, "run_times": {"relaxation_and_ground_state": ["The learned potential PET-MAD, first guess at the structure, which DFT may not use (10 atoms): 13 s on 4 vCPUs (AMD EPYC).", "r²SCAN single point, 2 runs (10 atoms): 9 s (243 k-points) and 10 s (72 k-points, spin-polarised) on 4 vCPUs (Intel Xeon).", "r²SCAN relaxation (10 atoms, 98 k-points, 5 steps): 13 s on 4 vCPUs (Intel Xeon).", "r²SCAN single point with band energies, 3 runs (10 atoms, 128 k-points): from 6 s (bands at 18 k-points) to 13 s (bands at 10 k-points) on 4 vCPUs, summing to 30 s.", "Together these used 5.0 vCPU-minutes."]}}